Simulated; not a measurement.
{"formula": "HfNbC2", "space_group": "P4/mmm", "property": "relaxed structure and formation energy", "method": {"name": "r²SCAN", "program": "dft", "known_error": "On alloys and other crystals with few anions or none in our tests, it missed measured formation enthalpies by 0.05 eV per atom and volumes by 1.5% on average. Its competing phases and elements may have used one too. Put on one zero, their energies agreed within 0.13 meV per atom in nine of ten, but about one magnetic run in fifty ended in another state."}, "notes": ["A learned potential took the relaxation's first steps, and DFT finished it. No distortion of lower symmetry was looked for, except any that an order of spins or orbitals brings, so the crystal may be unstable against one.", "The values with spin–orbit coupling rest on a further run, with no atom moved. All the others leave it out.", "The hull is built from a list of measured and predicted phases of these elements, in the same method. Most of those were relaxed by a learned potential and then loosely by DFT, which in a few left the potential's cell as it was.", "In our tests the cohesive energies of 22 transition metals missed by 0.4 eV per atom on average, and a compound carries its elements' errors in proportion.", "The states at the Fermi level are averaged over about 0.1 eV.", "A label such as C1 counts that element's sites, in the structure's order.", "The formation energy is relative to hcp Hf, bcc Nb and graphite."], "structure": {"cell": {"a": 3.226, "c": 4.543}, "sites": [["Hf", "1a", 0, 0, 0], ["Nb", "1d", 0.5, 0.5, 0.5], ["C", "1b", 0, 0, 0.5], ["C", "1c", 0.5, 0.5, 0]], "relaxed_in": "r²SCAN", "before_relaxation": {"source": "a calculated one from the Open Quantum Materials Database", "space_group": "P4/mmm", "cell": {"a": 3.232, "c": 4.56}, "sites": [["Hf", "1a", 0, 0, 0], ["Nb", "1d", 0.5, 0.5, 0.5], ["C", "1b", 0, 0, 0.5], ["C", "1c", 0.5, 0.5, 0]]}}, "values": {"formation_energy_eV_per_atom": -0.864, "energy_above_hull_meV_per_atom": 16, "cohesive_energy_eV_per_atom": 7.87, "band_gap_eV": 0.0, "states_at_fermi_level_per_eV_per_atom": 0.29, "unenhanced_sommerfeld_coefficient_mJ_per_K2_per_mol_of_atoms": 0.68, "density_g_per_cm3": 10.38, "volume_Å3_per_atom": 11.82, "magnetic_order": "none", "formation_energy_with_spin_orbit_eV_per_atom": -0.864, "band_gap_with_spin_orbit_eV": 0.0, "states_at_fermi_level_with_spin_orbit_per_eV_per_atom": 0.29, "dimensions_of_bonding": 3, "is_polar": false, "nearest_neighbours_Å": {"Hf–C": 2.27, "Nb–C": 2.27}, "neighbours": {"Hf": "6 C (2 at 2.27 and 4 at 2.28 Å), 8 Nb at 3.22 Å and 4 Hf at 3.23 Å [HfC₆ octahedron]", "Nb": "6 C (2 at 2.27 and 4 at 2.28 Å), 8 Hf at 3.22 Å and 4 Nb at 3.23 Å [NbC₆ octahedron]", "C1": "2 Hf at 2.27 Å and 4 Nb at 2.28 Å", "C2": "2 Nb at 2.27 Å and 4 Hf at 2.28 Å"}, "lowest_mixture_of_other_formulas": [{"formula": "Hf2NbC3", "space_group": "P-3m1", "share_of_atoms": 0.75, "formation_energy_eV_per_atom": -0.952, "structure_is_from": "OQMD"}, {"formula": "Nb6C5", "space_group": "C2/m", "share_of_atoms": 0.229, "formation_energy_eV_per_atom": -0.699, "structure_is_from": "the Materials Project"}, {"formula": "C", "share_of_atoms": 0.021}], "energy_above_that_mixture_meV_per_atom": 11}, "notes_on_the_results": {"notes": ["The crystal lies 16 meV per atom above another structure of this formula, one from the Materials Project in space group R-3m. That structure has a formation energy of −0.880 eV per atom and 11.8 Å³ per atom, and is listed with 4 atoms in its primitive cell. On its own mesh of k-points, that structure's gap is zero in r²SCAN.", "No lower state came from starting with parallel spins."]}, "run_times": {"relaxation_and_ground_state": ["The learned potential PET-MAD, first guess at the structure, which DFT may not use (4 atoms): 11 s on 4 vCPUs (AMD EPYC).", "r²SCAN single point, 4 runs (4 atoms): from 5 s (245 k-points, spin-polarised) to 8 s (640 k-points, spin-polarised, light settings) on 4 vCPUs (AMD EPYC), summing to 24 s.", "r²SCAN relaxation (4 atoms, 768 k-points, 6 steps): 8 s on 4 vCPUs (AMD EPYC).", "r²SCAN relaxation (4 atoms, 4,500 k-points, 5 steps): 12 s on 16 vCPUs (AMD EPYC).", "r²SCAN single point with band energies (4 atoms, 864 k-points, bands at 366 k-points): 9 s on 4 vCPUs (AMD EPYC).", "r²SCAN single point with density of states (4 atoms, 2,916 k-points): 22 s on 4 vCPUs (Intel Xeon).", "r²SCAN+SOC single point with density of states (4 atoms, 2,916 k-points): 12 s on 16 vCPUs (AMD EPYC).", "Together these used 11 vCPU-minutes."]}}